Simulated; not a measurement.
{"formula": "TlBiBr4", "space_group": "C2/c", "property": "orbital make-up of the electronic states", "method": {"name": "r²SCAN+rVV10, with Löwdin's projections of the states", "program": "our DFT code", "known_error": "In our tests on 61 crystals, our DFT code and VASP agreed within 0.05 eV on a centre and 1 point on a share nine times in ten, but another choice of orbitals often changes a share by 10 to 60% of itself, and typically moves a centre by 0.1 eV, or by 0.3 for an early metal's d and 0.7 for a metal's p."}, "notes": ["Our DFT code projects the states on free atoms' orbitals, made orthogonal by Löwdin's method, and our own script averages over energy, so counts and shares are approximate.", "A shell's centre is the mean energy of the middle 80% of its filled states, over all its element's atoms, and its marks are the means around their 10% and 90% points. Its count includes its share of the bonds, so a formally empty shell has one too.", "Energies are from the valence-band top, and states are counted down to −17 eV. A shell may have gaps between its marks, so its centre is a mean and needn't be a level. Weight in a distant band can pull a mark far out, and the centre too.", "The shares of the highest filled and the lowest empty state are means over any states that are degenerate with them. Those within 0.3 eV can differ, since a flatter band nearby can outweigh that state.", "The rest of the states lies in shells that aren't named, such as most elements' outer s, or in no orbital, as between the atoms.", "These states are calculated without spin–orbit coupling, which would split Bi 6p, Br 4p and Tl 6p.", "The remaining notes are on the crystal's structure and ground state.", "Without spin–orbit coupling, the gap in r²SCAN+rVV10 of a compound of Pb, Bi or Po can be far wider than the real one, as it is in PbTe and Bi₂Te₃.", "With spin–orbit coupling a gap in r²SCAN+rVV10 is usually too narrow, so it needn't be nearer the real one than the gap without."], "values": {"filled_shells": {"Tl 6s": {"electrons_per_atom": 2.0, "centre_eV": -3.38, "lower_mark_eV": -4.5, "upper_mark_eV": -0.3}, "Tl 6p": {"electrons_per_atom": 0.8, "centre_eV": null, "lower_mark_eV": null, "upper_mark_eV": -1.2}, "Bi 6s": {"electrons_per_atom": 2.0, "centre_eV": -9.52, "lower_mark_eV": -12.8, "upper_mark_eV": -2.9}, "Bi 6p": {"electrons_per_atom": 2.0, "centre_eV": null, "lower_mark_eV": null, "upper_mark_eV": -2.5}, "Br 4p": {"electrons_per_atom": 5.4, "centre_eV": -1.64, "lower_mark_eV": -3.5, "upper_mark_eV": -0.5}}, "shares_within_0.3_eV_of_the_valence_band_top_percent": {"Br 4p": 76, "Tl 6s": 18, "Bi 6s": 4, "the rest": 1}, "shares_within_0.3_eV_of_the_conduction_band_bottom_percent": {"Bi 6p": 50, "Tl 6p": 22, "Br 4p": 18, "the rest": 10}, "shares_of_the_highest_filled_state_percent": {"Br 4p": 78, "Tl 6s": 14, "Bi 6s": 7}, "shares_of_the_lowest_empty_state_percent": {"Bi 6p": 47, "Tl 6p": 27, "Br 4p": 14, "the rest": 11}}, "structure": {"cell": {"a": 7.901, "b": 18.714, "c": 6.745, "beta": 116.25}, "sites": [["Tl", "4e", 0, 0.1911, 0.25], ["Bi", "4e", 0, 0.4311, 0.25], ["Br", "8f", 0.2355, 0.4495, 0.715], ["Br", "8f", 0.2361, 0.3288, 0.2042]], "relaxed_in": "r²SCAN+rVV10", "starting_structure": "a calculated one from the Alexandria database"}, "ground_state": {"method": "r²SCAN+rVV10", "program": "our DFT code", "energy_above_hull_meV_per_atom": 52, "magnetic_order": "none"}, "notes_on_the_results": {"notes": ["Part of Tl 6p lies far down, among the s bands, which pull its lower mark down to −14.2 eV, and can pull its centre too, which comes out at −4.19 eV, so neither is given as a value.", "Part of Bi 6p lies far down, among the s bands, which pull its lower mark down to −12.5 eV, and can pull its centre too, which comes out at −4.00 eV, so neither is given as a value."]}, "run_times": {"this_property": ["Our DFT code, r²SCAN+rVV10 single point with density of states (12 atoms, 5×5×5 k-mesh, 10×10×10 k-mesh for the density of states): 68 s on 16 vCPUs (Intel Xeon)."]}}